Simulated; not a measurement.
{"formula": "BaUSi2O8", "space_group": "Cmcm", "property": "infrared spectrum", "method": {"name": "r²SCAN, from the harmonic vibrations at Γ and the Born charges", "program": "dft", "known_error": "In our tests of r²SCAN on 200 measured infrared and Raman lines of 41 crystals, half of the frequencies were within 1.6% and nine in ten within 7%, soft ones worst, but no intensity was compared with a measurement."}, "notes": ["By symmetry, the optical modes are 10Ag + 9B1g + 4B2g + 10B3g, seen in Raman spectra alone; 11B1u + 11B2u + 9B3u, seen in infrared spectra alone; and 5Au, seen in neither.", "Only a few kinds of bond are examined in naming a mode's motion, so it may also stretch others.", "The lines are at their harmonic, transverse frequencies, and a negative one is imaginary. Stability away from Γ wasn't calculated. Intensities are areas, averaged over directions and for a mole of the formula as it's written. A relative one has the largest as 100, and is null where symmetry forbids the line. Brackets give the direction of the field that is absorbed. Only the main shares of the kinetic energy are given.", "In our test on UO₂F₂, two programs' U–O stretches differed by 5 to 7%.", "The values leave out spin–orbit coupling.", "The remaining notes are on the crystal's structure and ground state.", "Where empty 5f levels set the gap, that in r²SCAN can be far narrower than a hybrid functional's, and we haven't tested it against measurement.", "With spin–orbit coupling a gap in r²SCAN is usually too narrow, so it needn't be nearer the real one than the gap without."], "caution": "Some of these results are doubtful; see the notes after them.", "values": {"infrared_active_lines": 31, "strongest_line_cm-1": null, "as_calculated_for_the_unstable_structure": {"strongest_line_cm-1": 917, "its_intensity_km_per_mol": 2680, "total_intensity_km_per_mol": 10059, "highest_polar_longitudinal_frequency_cm-1": 1258, "lines": [{"frequency_cm-1": -58, "symmetry": "B1g", "relative_intensity": null, "raman_active": true, "kinetic_energy": "O 74%, Ba 26%"}, {"frequency_cm-1": 24, "symmetry": "B1u (∥ c)", "relative_intensity": 1, "raman_active": false, "kinetic_energy": "O 56%, Ba 26%, Si 17%"}, {"frequency_cm-1": 32, "symmetry": "B3u (∥ a)", "relative_intensity": 0, "raman_active": false, "kinetic_energy": "O 93%"}, {"frequency_cm-1": 48, "symmetry": "B1g", "relative_intensity": null, "raman_active": true, "kinetic_energy": "U 62%, O 29%"}, {"frequency_cm-1": 50, "symmetry": "Ag", "relative_intensity": null, "raman_active": true, "kinetic_energy": "Ba 99%"}, {"frequency_cm-1": 58, "symmetry": "B3g", "relative_intensity": null, "raman_active": true, "kinetic_energy": "Ba 44%, U 44%"}, {"frequency_cm-1": 60, "symmetry": "B3u (∥ a)", "relative_intensity": 3, "raman_active": false, "kinetic_energy": "Ba 61%, O 23%, U 15%"}, {"frequency_cm-1": 67, "symmetry": "B2g", "relative_intensity": null, "raman_active": true, "kinetic_energy": "O 91%"}, {"frequency_cm-1": 70, "symmetry": "Au", "relative_intensity": null, "raman_active": false, "kinetic_energy": "O 87%"}, {"frequency_cm-1": 79, "symmetry": "B1g", "relative_intensity": null, "raman_active": true, "kinetic_energy": "Ba 71%, O 28%"}, {"frequency_cm-1": 82, "symmetry": "B2u (∥ b)", "relative_intensity": 4, "raman_active": false, "kinetic_energy": "Ba 73%, U 18%"}, {"frequency_cm-1": 85, "symmetry": "B1u (∥ c)", "relative_intensity": 3, "raman_active": false, "kinetic_energy": "Ba 49%, O 32%"}, {"frequency_cm-1": 86, "symmetry": "B3g", "relative_intensity": null, "raman_active": true, "kinetic_energy": "Ba 53%, U 25%, O 17%"}, {"frequency_cm-1": 91, "symmetry": "Ag", "relative_intensity": null, "raman_active": true, "kinetic_energy": "U 85%"}, {"frequency_cm-1": 102, "symmetry": "B2u (∥ b)", "relative_intensity": 0, "raman_active": false, "kinetic_energy": "O 95%"}, {"frequency_cm-1": 103, "symmetry": "B3u (∥ a)", "relative_intensity": 0, "raman_active": false, "kinetic_energy": "O 85%"}, {"frequency_cm-1": 120, "symmetry": "Au", "relative_intensity": null, "raman_active": false, "kinetic_energy": "O 95%"}, {"frequency_cm-1": 163, "symmetry": "B3g", "relative_intensity": null, "raman_active": true, "kinetic_energy": "O 95%"}, {"frequency_cm-1": 164, "symmetry": "B2u (∥ b)", "relative_intensity": 0, "raman_active": false, "kinetic_energy": "O 44%, Si 28%, U 27%"}, {"frequency_cm-1": 168, "symmetry": "B1g", "relative_intensity": null, "raman_active": true, "kinetic_energy": "O 94%"}, {"frequency_cm-1": 172, "symmetry": "B3u (∥ a)", "relative_intensity": 0, "raman_active": false, "kinetic_energy": "O 99%"}, {"frequency_cm-1": 179, "symmetry": "B1u (∥ c)", "relative_intensity": 0, "raman_active": false, "kinetic_energy": "O 89%"}, {"frequency_cm-1": 194, "symmetry": "B1u (∥ c)", "relative_intensity": 4, "raman_active": false, "kinetic_energy": "O 55%, U 24%, Si 20%"}, {"frequency_cm-1": 204, "symmetry": "B3u (∥ a)", "relative_intensity": 10, "raman_active": false, "kinetic_energy": "O 66%, U 25%"}, {"frequency_cm-1": 209, "symmetry": "B1g", "relative_intensity": null, "raman_active": true, "kinetic_energy": "O 79%, U 18%"}, {"frequency_cm-1": 248, "symmetry": "B3g", "relative_intensity": null, "raman_active": true, "kinetic_energy": "O 88%"}, {"frequency_cm-1": 265, "symmetry": "B1g", "relative_intensity": null, "raman_active": true, "kinetic_energy": "O 82%"}, {"frequency_cm-1": 273, "symmetry": "B1u (∥ c)", "relative_intensity": 8, "raman_active": false, "kinetic_energy": "O 82%, U 16%"}, {"frequency_cm-1": 278, "symmetry": "B3u (∥ a)", "relative_intensity": 11, "raman_active": false, "kinetic_energy": "O 88%"}, {"frequency_cm-1": 279, "symmetry": "B3g", "relative_intensity": null, "raman_active": true, "kinetic_energy": "O 69%, U 22%"}, {"frequency_cm-1": 296, "symmetry": "B1u (∥ c)", "relative_intensity": 1, "raman_active": false, "kinetic_energy": "O 94%"}, {"frequency_cm-1": 299, "symmetry": "B2g", "relative_intensity": null, "raman_active": true, "kinetic_energy": "O 93%"}, {"frequency_cm-1": 319, "symmetry": "B1g", "relative_intensity": null, "raman_active": true, "kinetic_energy": "O 90%"}, {"frequency_cm-1": 325, "symmetry": "Ag", "relative_intensity": null, "raman_active": true, "kinetic_energy": "O 90%"}, {"frequency_cm-1": 343, "symmetry": "Ag", "relative_intensity": null, "raman_active": true, "kinetic_energy": "O 98%"}, {"frequency_cm-1": 349, "symmetry": "Au", "relative_intensity": null, "raman_active": false, "kinetic_energy": "O 100%"}, {"frequency_cm-1": 350, "symmetry": "B3g", "relative_intensity": null, "raman_active": true, "kinetic_energy": "O 86%"}, {"frequency_cm-1": 364, "symmetry": "B3u (∥ a)", "relative_intensity": 6, "raman_active": false, "kinetic_energy": "O 99%"}, {"frequency_cm-1": 369, "symmetry": "B2u (∥ b)", "relative_intensity": 0, "raman_active": false, "kinetic_energy": "O 94%"}, {"frequency_cm-1": 378, "symmetry": "Ag", "relative_intensity": null, "raman_active": true, "kinetic_energy": "O 93%"}, {"frequency_cm-1": 411, "symmetry": "B2u (∥ b)", "relative_intensity": 0, "raman_active": false, "kinetic_energy": "O 96%"}, {"frequency_cm-1": 417, "symmetry": "B3g", "relative_intensity": null, "raman_active": true, "kinetic_energy": "O 53%, Si 46%"}, {"frequency_cm-1": 427, "symmetry": "B1u (∥ c)", "relative_intensity": 27, "raman_active": false, "kinetic_energy": "O 61%, Si 39%"}, {"frequency_cm-1": 451, "symmetry": "B2g", "relative_intensity": null, "raman_active": true, "kinetic_energy": "O 56%, Si 44%"}, {"frequency_cm-1": 464, "symmetry": "Au", "relative_intensity": null, "raman_active": false, "kinetic_energy": "O 58%, Si 42%"}, {"frequency_cm-1": 466, "symmetry": "B1u (∥ c)", "relative_intensity": 3, "raman_active": false, "kinetic_energy": "O 60%, Si 38%"}, {"frequency_cm-1": 494, "symmetry": "B1g", "relative_intensity": null, "raman_active": true, "kinetic_energy": "O 65%, Si 32%"}, {"frequency_cm-1": 500, "symmetry": "B2u (∥ b)", "relative_intensity": 27, "raman_active": false, "kinetic_energy": "O 66%, Si 33%"}, {"frequency_cm-1": 506, "symmetry": "B3u (∥ a)", "relative_intensity": 2, "raman_active": false, "kinetic_energy": "O 65%, Si 32%"}, {"frequency_cm-1": 609, "symmetry": "Ag", "relative_intensity": null, "raman_active": true, "kinetic_energy": "Si 57%, O 43%"}, {"frequency_cm-1": 663, "symmetry": "B2u (∥ b)", "relative_intensity": 2, "raman_active": false, "kinetic_energy": "Si 62%, O 38%"}, {"frequency_cm-1": 675, "symmetry": "B3g", "relative_intensity": null, "raman_active": true, "kinetic_energy": "Si 67%, O 33%"}, {"frequency_cm-1": 741, "symmetry": "Ag", "relative_intensity": null, "raman_active": true, "kinetic_energy": "Si 52%, O 48%"}, {"frequency_cm-1": 786, "symmetry": "Ag", "relative_intensity": null, "raman_active": true, "kinetic_energy": "O 63%, Si 37%"}, {"frequency_cm-1": 792, "symmetry": "B2u (∥ b)", "relative_intensity": 3, "raman_active": false, "kinetic_energy": "O 92%"}, {"frequency_cm-1": 843, "symmetry": "B2u (∥ b)", "relative_intensity": 32, "raman_active": false, "kinetic_energy": "O 88%"}, {"frequency_cm-1": 865, "symmetry": "Ag", "relative_intensity": null, "raman_active": true, "kinetic_energy": "O 81%"}, {"frequency_cm-1": 893, "symmetry": "B1u (∥ c)", "relative_intensity": 38, "raman_active": false, "kinetic_energy": "O 83%, Si 17%", "motion": "stretches Si–O"}, {"frequency_cm-1": 906, "symmetry": "Au", "relative_intensity": null, "raman_active": false, "kinetic_energy": "O 60%, Si 40%", "motion": "stretches Si–O"}, {"frequency_cm-1": 906, "symmetry": "B2g", "relative_intensity": null, "raman_active": true, "kinetic_energy": "O 59%, Si 41%", "motion": "stretches Si–O"}, {"frequency_cm-1": 917, "symmetry": "B3u (∥ a)", "relative_intensity": 100, "raman_active": false, "kinetic_energy": "O 60%, Si 40%", "motion": "stretches Si–O"}, {"frequency_cm-1": 917, "symmetry": "B1g", "relative_intensity": null, "raman_active": true, "kinetic_energy": "O 59%, Si 41%", "motion": "stretches Si–O"}, {"frequency_cm-1": 933, "symmetry": "B3g", "relative_intensity": null, "raman_active": true, "kinetic_energy": "O 66%, Si 34%", "motion": "stretches Si–O"}, {"frequency_cm-1": 993, "symmetry": "B2u (∥ b)", "relative_intensity": 9, "raman_active": false, "kinetic_energy": "O 74%, Si 26%", "motion": "stretches Si–O"}, {"frequency_cm-1": 1016, "symmetry": "Ag", "relative_intensity": null, "raman_active": true, "kinetic_energy": "O 70%, Si 30%", "motion": "stretches Si–O"}, {"frequency_cm-1": 1124, "symmetry": "B1u (∥ c)", "relative_intensity": 30, "raman_active": false, "kinetic_energy": "O 79%, Si 21%", "motion": "stretches Si–O"}, {"frequency_cm-1": 1177, "symmetry": "B3g", "relative_intensity": null, "raman_active": true, "kinetic_energy": "O 83%, Si 17%", "motion": "stretches Si–O"}, {"frequency_cm-1": 1196, "symmetry": "B1u (∥ c)", "relative_intensity": 12, "raman_active": false, "kinetic_energy": "O 87%", "motion": "stretches Si–O"}, {"frequency_cm-1": 1208, "symmetry": "B2u (∥ b)", "relative_intensity": 40, "raman_active": false, "kinetic_energy": "O 81%, Si 19%", "motion": "stretches Si–O"}]}}, "structure": {"cell": {"a": 5.693, "b": 16.42, "c": 7.656}, "sites": [["Ba", "4c", 0, 0.2901, 0.25], ["U", "4c", 0, 0.6216, 0.25], ["Si", "8f", 0, 0.0957, 0.5409], ["O", "4a", 0, 0, 0], ["O", "4c", 0, 0.5115, 0.25], ["O", "4c", 0, 0.733, 0.25], ["O", "4c", 0, 0.8935, 0.25], ["O", "16h", 0.2307, 0.1405, 0.0365]], "relaxed_in": "r²SCAN", "starting_structure": "a calculated one from the Materials Project"}, "ground_state": {"method": "r²SCAN", "program": "dft", "energy_above_hull_meV_per_atom": 6, "magnetic_order": "none"}, "notes_on_the_results": {"notes": ["No line or strength counts as a value, since the structure is unstable.", "The Born charges, as means over directions and each element's atoms, are 2.75 for Ba, 4.98 for U, 3.72 for Si and −1.90 for O. A line's dipole needn't follow from the mean Born charges, since their principal values run from −3.62 to −0.67 for O.", "An imaginary frequency means that in r²SCAN the crystal would distort along that vibration. Moving the atoms along the vibration at 58i cm⁻¹ would lower the space group to P2_1/m.", "The polar mode at 24 cm⁻¹ is so soft that a small error in the forces would move it far."]}, "run_times": {"this_property": ["r²SCAN DFPT Γ-point phonons, permittivity and Born charges with their ground state (24 atoms, 48 k-points, 48-point k-mesh for the field's response in a reduced basis): 14 min on 16 vCPUs (AMD EPYC)."]}}